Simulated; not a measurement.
{"formula": "YAg3S3", "space_group": "R-3", "property": "infrared spectrum", "method": {"name": "r²SCAN, from the harmonic vibrations at Γ and the Born charges", "program": "dft", "known_error": "In our tests of r²SCAN on 200 measured infrared and Raman lines of 41 crystals, half of the frequencies were within 1.6% and nine in ten within 7%, soft ones worst, but no intensity was compared with a measurement."}, "notes": ["By symmetry, the optical modes are 7Ag + 7Eg, seen in Raman spectra alone; and 6Au + 6Eu, seen in infrared spectra alone.", "Only a few kinds of bond are examined in naming a mode's motion, so it may also stretch others.", "The lines are at their harmonic, transverse frequencies. Stability away from Γ wasn't calculated. Intensities are areas, averaged over directions and for a mole of the formula as it's written. A relative one has the largest as 100, and is null where symmetry forbids the line. Brackets give the direction of the field that is absorbed. Only the main shares of the kinetic energy are given.", "The remaining notes are on the crystal's structure and ground state.", "r²SCAN puts Cu's and Ag's filled d levels too high, so such a compound's gap is typically 0.6 to 1.1 eV too narrow, and can close."], "caution": "The crystal's structure or ground state is in some doubt; see the notes after the results.", "values": {"infrared_active_lines": 12, "strongest_line_cm-1": 233, "its_intensity_km_per_mol": 1362, "total_intensity_km_per_mol": 2628, "highest_polar_longitudinal_frequency_cm-1": 306, "lines": [{"frequency_cm-1": 26, "symmetry": "Eg", "relative_intensity": null, "raman_active": true, "kinetic_energy": "Ag 93%"}, {"frequency_cm-1": 35, "symmetry": "Eu (⊥ c)", "relative_intensity": 0, "raman_active": false, "kinetic_energy": "Ag 98%"}, {"frequency_cm-1": 42, "symmetry": "Ag", "relative_intensity": null, "raman_active": true, "kinetic_energy": "Ag 95%"}, {"frequency_cm-1": 43, "symmetry": "Eg", "relative_intensity": null, "raman_active": true, "kinetic_energy": "Ag 97%"}, {"frequency_cm-1": 44, "symmetry": "Au (∥ c)", "relative_intensity": 11, "raman_active": false, "kinetic_energy": "Ag 66%, S 32%"}, {"frequency_cm-1": 56, "symmetry": "Eu (⊥ c)", "relative_intensity": 1, "raman_active": false, "kinetic_energy": "Ag 72%, Y 19%"}, {"frequency_cm-1": 69, "symmetry": "Ag", "relative_intensity": null, "raman_active": true, "kinetic_energy": "Ag 81%"}, {"frequency_cm-1": 81, "symmetry": "Ag", "relative_intensity": null, "raman_active": true, "kinetic_energy": "Ag 60%, Y 34%"}, {"frequency_cm-1": 86, "symmetry": "Au (∥ c)", "relative_intensity": 0, "raman_active": false, "kinetic_energy": "Ag 95%"}, {"frequency_cm-1": 88, "symmetry": "Eg", "relative_intensity": null, "raman_active": true, "kinetic_energy": "Ag 76%"}, {"frequency_cm-1": 92, "symmetry": "Au (∥ c)", "relative_intensity": 7, "raman_active": false, "kinetic_energy": "Ag 65%, S 25%"}, {"frequency_cm-1": 112, "symmetry": "Ag", "relative_intensity": null, "raman_active": true, "kinetic_energy": "Ag 54%, Y 45%"}, {"frequency_cm-1": 118, "symmetry": "Eu (⊥ c)", "relative_intensity": 2, "raman_active": false, "kinetic_energy": "Ag 53%, Y 41%"}, {"frequency_cm-1": 131, "symmetry": "Eg", "relative_intensity": null, "raman_active": true, "kinetic_energy": "S 48%, Y 41%"}, {"frequency_cm-1": 157, "symmetry": "Eu (⊥ c)", "relative_intensity": 14, "raman_active": false, "kinetic_energy": "S 93%", "motion": "stretches Ag–S"}, {"frequency_cm-1": 167, "symmetry": "Eg", "relative_intensity": null, "raman_active": true, "kinetic_energy": "S 47%, Y 42%"}, {"frequency_cm-1": 169, "symmetry": "Au (∥ c)", "relative_intensity": 15, "raman_active": false, "kinetic_energy": "Y 49%, S 44%"}, {"frequency_cm-1": 176, "symmetry": "Ag", "relative_intensity": null, "raman_active": true, "kinetic_energy": "S 94%", "motion": "stretches Ag–S"}, {"frequency_cm-1": 229, "symmetry": "Au (∥ c)", "relative_intensity": 36, "raman_active": false, "kinetic_energy": "S 79%, Y 21%", "motion": "stretches Ag–S"}, {"frequency_cm-1": 233, "symmetry": "Eu (⊥ c)", "relative_intensity": 100, "raman_active": false, "kinetic_energy": "S 78%, Y 16%", "motion": "stretches Ag–S"}, {"frequency_cm-1": 241, "symmetry": "Eg", "relative_intensity": null, "raman_active": true, "kinetic_energy": "S 93%", "motion": "stretches Ag–S"}, {"frequency_cm-1": 271, "symmetry": "Eu (⊥ c)", "relative_intensity": 5, "raman_active": false, "kinetic_energy": "S 95%", "motion": "stretches Ag–S"}, {"frequency_cm-1": 283, "symmetry": "Ag", "relative_intensity": null, "raman_active": true, "kinetic_energy": "S 90%"}, {"frequency_cm-1": 288, "symmetry": "Ag", "relative_intensity": null, "raman_active": true, "kinetic_energy": "S 100%", "motion": "stretches Ag–S"}, {"frequency_cm-1": 295, "symmetry": "Eg", "relative_intensity": null, "raman_active": true, "kinetic_energy": "S 92%", "motion": "stretches Ag–S"}, {"frequency_cm-1": 306, "symmetry": "Au (∥ c)", "relative_intensity": 0, "raman_active": false, "kinetic_energy": "S 97%"}]}, "structure": {"cell": {"a": 7.231, "c": 19.926}, "sites": [["Ag", "18f", 0.0065, 0.2448, 0.1162], ["Y", "6c", 0, 0, 0.3368], ["S", "18f", 0.0065, 0.388, 0.9207]], "relaxed_in": "r²SCAN", "starting_structure": "a calculated one from the Alexandria database"}, "ground_state": {"method": "r²SCAN", "program": "dft", "energy_above_hull_meV_per_atom": 31, "magnetic_order": "none"}, "notes_on_the_results": {"notes": ["The Born charges, as means over directions and each element's atoms, are 1.14 for Ag, 4.28 for Y and −2.57 for S. A line's dipole needn't follow from the mean Born charges, since their principal values run from −3.20 to −1.70 for S.", "The remaining notes are on the crystal's structure and ground state.", "The crystal's relaxation moved far from the starting structure."]}, "run_times": {"this_property": ["r²SCAN DFPT Γ-point phonons, permittivity and Born charges with their ground state (14 atoms, 4×4×4 k-mesh, further k-points of its own for the field's response): 49 s on 16 vCPUs (AMD EPYC).", "r²SCAN DFPT Γ-point phonons with their ground state (14 atoms, 6×6×6 k-mesh): 49 s on 16 vCPUs (AMD EPYC).", "Together these used 26 vCPU-minutes."]}}